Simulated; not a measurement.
{"formula": "ZnSnO3", "space_group": "R3c", "property": "point defect", "of": {"defect": "F on O's site"}, "method": {"name": "HSE06 supercell at one k-point, with the atoms held where r²SCAN left them after a search in PBEsol, and corrected for its size", "program": "VASP 6.6.1, with our DFT code for the band gap and the permittivities, and pydefect 0.10.1 for the correction", "known_error": "Twenty donors' levels were 0.13 eV from measured ones on average, but the eight deeper than 0.1 eV were 0.3 off and the worst 1.2."}, "notes": ["Charges from +1 to −1 were calculated, in a supercell of 80 atoms whose images lie 10.5 Å apart. There, at one mean-value k-point, away from Γ, VASP relaxed eight defect structures with PBEsol, and then, with r²SCAN, the best at each charge that the defect held. A relaxation stops, often at its first step in the second functional, once it is predicted to gain under 4 meV more in the first or 8 meV in the second, and that gain is counted. One that runs out of steps may have up to 50 meV left. The size correction (after Kumagai and Oba) uses a static permittivity of 13 to 22 by axis.", "Only the nearest neighbours are listed, so longer bonds may be left out.", "The remaining notes are on the crystal's structure and ground state.", "The gap of an oxide of Zn, Cd, In or tetravalent Sn in r²SCAN is often half the real one."], "caution": "Some of these results are doubtful; see the notes after them.", "structure": {"cell": {"a": 5.27, "c": 14.02}, "sites": [["Zn", "6a", 0, 0, 0], ["Sn", "6a", 0, 0, 0.2179], ["O", "18b", 0.0358, 0.3569, 0.2876]], "relaxed_in": "r²SCAN", "starting_structure": "a calculated one from the Materials Project"}, "values": {"host_band_gap_eV": 3.14, "stable_charges": [1, 0], "transition_levels": [{"charges": "+1/0", "above_valence_band_eV": 3.13, "below_conduction_band_eV": 0.01, "kind": "shallow donor"}]}, "ground_state": {"method": "r²SCAN", "program": "our DFT code", "energy_above_hull_meV_per_atom": 32, "magnetic_order": "none"}, "notes_on_the_results": {"notes": ["VASP then ran HSE06 on two of the defect's structures and on the perfect cell, with the atoms held. Those are the states that were stable in r²SCAN or might become so, and the hybrid hasn't tested any other charge. The valence-band top is the perfect cell's highest level, moved by r²SCAN's step from its k-point to the true top, and the gap of 3.1 eV is HSE06's by our DFT code. These values leave out spin–orbit coupling, which hardly changes the ground state's gap.", "As the Fermi level rises through the gap, the defect's charge goes from +1 to 0. (+1/0) is shallow: no deeper state of its electron was found, and a hydrogen-like model with a calculated band mass of 0.23 free-electron masses binds it by roughly 0.013 eV. No negative state was found to be stable in the gap.", "Counting from the valence-band top, the study from r²SCAN's energies, in the same gap, has (+1/0) shallow, about 0.013 eV from the conduction-band bottom by a hydrogen-like model.", "At a charge of +1, it has 2 Sn at 2.14 to 2.25 Å and 2 Zn at 2.15 to 2.55 Å, where O had 2 Zn at 1.99 to 2.33 Å and 2 Sn at 2.04 to 2.10 Å.", "In HSE06 some of the charge is in a band at a charge of 0, so that state is left out.", "At a charge of −1 the extra electrons spread widely from each of the search's usual starting structures that settled in PBEsol, whose conduction band lies too low. So four distorted starting structures were relaxed again at a k-point where that band lies 0.81 eV higher. None gave a settled structure with those electrons localised in the gap. A DX centre isn't ruled out.", "These further numbers aren't settled. A state at a charge of 0 isn't counted, since some of the charge is in a band. If it is counted, then by HSE06's own states, at +1 and 0, (+1/0) lies 0.78 eV inside the conduction band. The energy of so spread an electron depends on the cell. At its one k-point, the perfect crystal's lowest empty level lies 1.11 eV above the conduction-band bottom, and the electron gains up to 0.15 eV by exchange with itself.", "A shallow level's depth isn't the hybrid's own, since the model takes its mass and permittivity from the study in r²SCAN. HSE06 often makes so wide a gap too narrow, by a few tenths of an eV or, in the widest, by over 2 eV, so levels may lie further from one edge or both than is given, and one just inside the true gap may be missed.", "The remaining notes are on the crystal's structure and ground state.", "Only estimates put some other structures of this formula higher, so one may still be lower. They rest partly on a stored DFT result in VASP's r²SCAN+rVV10, shifted by a fit to the scale of our DFT code's r²SCAN, and partly on a structure that a learned potential relaxed, and DFT didn't."]}, "run_times": {"this_property": ["Our DFT code, r²SCAN single point (10 atoms, 108 k-points): 4 s on 4 vCPUs (AMD EPYC).", "Our DFT code, HSE06 single point (10 atoms, 108 k-points): 14 s on 16 vCPUs (Intel Xeon).", "Our DFT code, r²SCAN single point with band energies (10 atoms, 196 k-points, bands at 4 k-points): 5 s on 4 vCPUs (AMD EPYC).", "Our DFT code, r²SCAN DFPT Γ-point phonons, permittivity and Born charges with their ground state (10 atoms, 5×5×5 k-mesh, further k-points of its own for the field's response): 28 s on 16 vCPUs (AMD EPYC).", "pydefect, finite-size charge corrections, 9 runs: 2 to 3 s each on 4 vCPUs, summing to 19 s.", "Its runs, timed or not, include those on the perfect crystal, and the semilocal search for the defect's structures."]}}